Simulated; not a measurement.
{"material": "amorphous SiO₂/largely crystalline HfO₂ with an oxide layer of 75% Ge and 25% Nb", "family": "dipole layers between amorphous silica and largely crystalline hafnia", "design": {"dopant": "Nb", "codopant": "Ge", "share": 75}, "added_cations_1e14_per_cm2": {"Ge": 5.44, "Nb": 1.81}, "method": "Learned potentials made this structure. NEP89 quenched the two films, and PET-MAD relaxed them, and then, with every mass set to 25 u, melted the middle of the stack at 5000 K, held it at 3200 K for 4.5 ps, cooled it to 1400 K in 9 ps and then to 100 K, and relaxed it. r²SCAN at 500 eV (PAW, Γ point, dipole correction) then relaxed it for up to 12 steps, towards 0.12 eV/Å. Atoms tagged 0 stayed where the potentials put them, and those tagged 2 moved as one body. The undoped stacks' and crystalline oxides' values were calculated beforehand in the DFT code, with the same PAW files. A threshold shift is the vacuum step of a blank, which is the same stack with a layer of HfO₂, less this stack's.", "check_against_measurements": "This method missed its check: for six elements, differences between mean shifts were 0.32 V off, where 0.25 was allowed and predicting no change gives 0.44. That supports a large change's direction, and not its size. The other quantities are unchecked. No measured shift was compared for Ge. No measured shift was compared for Nb.", "limits": "There is no silicon channel, gate metal or fixed charge, and the layer was put at the interface by hand. The potentials have no explicit long-range electrostatics. PET-MAD's energies favour large dipoles more than r²SCAN's do, so it probably exaggerates differences between layers. The slab's free faces can set its gap. The melt's height is fixed by an assumed volume for each oxide, which the added thickness mostly repeats.", "note": "This is one small glass. Its step scatters from glass to glass by 0.6 to 1.2 V, depending on the layer, so only the mean of many is a prediction. A state's shares are as the DFT code divides it among the atoms, and another division would give other shares.", "zero_of_the_shifts": "The blank only adds HfO₂ to HfO₂, which should shift nothing, yet its vacuum step lies 0.26 ± 0.05 V from that of the stack with no layer, for an unknown cause. So the zero of these shifts is unsure by about that much, and those from the blank were mostly more negative than the measured ones. This layer's mean shift is negative from the blank and positive from the stack with no layer, so the calculation doesn't show which way it moves a threshold.", "threshold_shift_of_all_cells_V": {"mean": -0.084, "standard_error": 0.078, "cells": 128, "mean_from_the_stack_with_no_layer": 0.18}, "r2SCAN": {"vacuum_step_hafnia_less_silica_eV": -1.199, "slab_gap_eV": 3.462, "highest_filled_state_shares": {"Si": 0.0, "O": 0.95, "Hf": 0.05, "Ge": 0.0, "Nb": 0.0}, "lowest_empty_state_shares": {"Si": 0.02, "O": 0.34, "Hf": 0.02, "Ge": 0.04, "Nb": 0.59}, "threshold_shift_V": -0.653, "largest_force_left_eV_per_angstrom": 0.119, "dopants": {"Ge": {"effective_coordination_number": 4.1, "oxygen_bond_angstrom": 1.764, "share_of_its_oxygens_on_Si": 0.41, "share_of_its_oxygens_on_Hf": 0.45}, "Nb": {"effective_coordination_number": 4.32, "oxygen_bond_angstrom": 1.887, "share_of_its_oxygens_on_Si": 0.44, "share_of_its_oxygens_on_Hf": 0.44}}, "Si_O_Si_bridges": 41, "oxygens_on_one_Si": 14, "O_O_bonds": 0}, "structure_from_the_learned_potentials": {"cell_angstrom": [10.5, 10.5, 29.0], "elements": "Si Si Si O O O O O Si O O O O O O O O O Si O Si O O O Si O O O O O Si O Si O O Si Si O Si Si Si O O O Si O O O Si O O Si O Si Si O O O O O O O O Si O O O Si Si O Si Si Hf O O Hf Hf O Hf O O O O O O Hf O Hf O Hf Hf O O Hf Hf O O O O Hf O O Hf O O O O Hf Hf Hf O Hf O O O O O Hf O O O O O Hf O Hf Hf O Hf O O O Hf O Hf O O O O O Hf O O O O O O O O O O O O O Ge O Ge O Ge O Ge O Ge Nb O O Ge O Nb", "tags": "1010001100100101101101001010101101011000111101100110110100011001010110001221222122211212222212121222111211211122111121211121212211112222212111211111111111111111111111111", "positions_angstrom": [[5.319, 8.192, 11.11], [5.356, 6.507, 5.71], [3.649, 1.497, 9.21], [4.18, 5.397, 5.548], [1.628, 4.806, 5.477], [1.114, 8.47, 7.644], [5.008, 4.855, 9.32], [3.255, 5.483, 12.898], [8.049, 5.33, 5.921], [6.78, 2.412, 8.374], [0.288, 3.887, 14.311], [6.089, 2.103, 5.857], [2.906, 4.525, 7.773], [2.409, 2.587, 15.09], [0.042, 10.028, 5.845], [7.979, 2.9, 14.092], [5.406, 9.636, 11.832], [6.75, 5.894, 5.116], [3.476, 5.44, 8.951], [3.16, 0.091, 9.913], [1.043, 8.726, 6.051], [5.545, 8.253, 9.526], [2.514, 9.02, 5.492], [9.442, 9.755, 8.178], [0.709, 1.956, 9.26], [4.476, 9.098, 7.396], [3.878, 7.49, 11.343], [7.927, 3.803, 6.43], [2.085, 9.714, 12.24], [8.487, 1.21, 6.626], [8.885, 3.831, 10.432], [2.278, 2.391, 9.095], [0.017, 8.71, 8.801], [3.568, 5.515, 15.56], [3.513, 2.834, 5.836], [1.726, 8.409, 13.137], [6.412, 2.972, 13.577], [0.571, 7.324, 5.391], [4.574, 1.642, 6.209], [4.758, 7.742, 8.23], [3.778, 1.894, 14.674], [9.983, 2.928, 9.647], [4.696, 2.254, 10.208], [3.945, 0.877, 13.388], [0.358, 5.767, 5.83], [1.41, 7.161, 12.11], [0.775, 0.97, 10.561], [5.62, 6.753, 7.292], [9.351, 6.058, 8.356], [2.568, 5.42, 10.308], [8.766, 5.107, 9.48], [4.083, 9.208, 5.815], [7.328, 3.391, 10.67], [2.736, 6.348, 11.616], [9.804, 0.37, 7.049], [9.684, 7.398, 9.169], [4.896, 7.964, 5.09], [0.142, 5.61, 7.451], [4.504, 1.344, 7.814], [8.606, 9.738, 15.756], [2.936, 7.802, 14.072], [0.369, 1.413, 7.753], [4.37, 0.25, 5.391], [3.694, 6.37, 14.188], [9.456, 5.36, 5.095], [0.915, 9.028, 10.082], [3.315, 7.041, 8.396], [1.786, 10.212, 10.732], [5.421, 0.229, 13.051], [8.207, 6.273, 7.242], [3.06, 4.377, 6.149], [7.349, 2.369, 6.838], [6.418, 7.538, 18.302], [9.896, 5.197, 23.854], [6.399, 8.004, 23.909], [8.314, 10.458, 19.817], [1.149, 9.155, 23.478], [9.898, 10.447, 23.855], [8.146, 3.904, 23.482], [4.058, 0.93, 15.955], [1.148, 7.685, 22.087], [1.146, 5.16, 21.896], [2.896, 5.197, 23.849], [1.628, 3.899, 17.811], [9.917, 1.145, 20.318], [2.898, 1.321, 22.379], [9.464, 4.187, 11.884], [8.149, 9.154, 23.482], [6.394, 2.754, 23.91], [6.396, 1.318, 22.384], [1.147, 3.905, 23.477], [8.145, 2.433, 22.096], [6.46, 3.808, 19.789], [2.898, 6.571, 22.379], [8.216, 4.759, 19.878], [4.656, 10.41, 21.897], [2.898, 1.109, 20.203], [2.898, 8.007, 23.905], [4.653, 5.161, 21.898], [4.648, 3.905, 23.48], [8.542, 5.588, 14.129], [4.819, 8.529, 18.993], [0.986, 0.065, 19.573], [8.148, 7.684, 22.093], [7.609, 7.945, 13.936], [9.526, 4.181, 16.662], [8.146, 5.158, 21.899], [2.938, 7.536, 18.539], [9.744, 7.638, 18.82], [0.664, 3.063, 16.118], [4.65, 7.685, 22.091], [9.895, 1.319, 22.382], [1.082, 6.63, 18.585], [9.939, 3.858, 19.679], [6.504, 4.816, 16.088], [6.291, 6.405, 20.154], [8.146, 10.408, 21.9], [8.354, 5.625, 16.254], [6.397, 5.195, 23.856], [0.141, 9.465, 17.755], [5.99, 9.977, 14.372], [2.518, 9.184, 19.498], [1.146, 10.41, 21.895], [2.993, 2.421, 18.469], [9.9, 8.006, 23.905], [4.512, 10.291, 19.863], [4.651, 9.155, 23.48], [1.145, 2.434, 22.088], [1.144, 4.859, 19.644], [2.982, 3.777, 19.974], [7.894, 8.66, 18.93], [9.761, 6.317, 20.314], [6.399, 6.568, 22.383], [4.648, 2.435, 22.09], [9.896, 6.57, 22.381], [6.398, 10.445, 23.858], [2.899, 10.447, 23.848], [4.477, 3.684, 17.733], [2.895, 2.757, 23.903], [6.082, 9.484, 16.897], [4.796, 4.884, 19.786], [3.092, 6.331, 20.161], [9.898, 2.756, 23.907], [10.041, 9.117, 20.099], [8.411, 0.94, 18.144], [10.001, 1.5, 15.827], [0.585, 8.837, 14.203], [5.266, 6.774, 14.11], [9.835, 7.194, 16.548], [8.129, 6.086, 18.294], [6.494, 7.136, 11.573], [6.299, 1.573, 12.717], [6.88, 1.551, 16.102], [1.443, 1.291, 18.016], [8.516, 0.9, 16.434], [4.705, 1.056, 18.317], [4.866, 4.922, 16.59], [4.711, 6.188, 17.937], [5.539, 0.652, 16.786], [6.367, 4.49, 12.93], [9.256, 4.011, 13.601], [2.125, 8.097, 16.639], [5.936, 3.332, 9.608], [0.452, 8.612, 16.123], [6.39, 0.523, 20.264], [5.049, 2.965, 14.531], [7.063, 8.918, 15.359], [7.023, 7.38, 16.342], [6.854, 6.371, 13.237]]}, "structure_after_r2SCAN": {"cell_angstrom": [10.5, 10.5, 29.0], "elements": "Si Si Si O O O O O Si O O O O O O O O O Si O Si O O O Si O O O O O Si O Si O O Si Si O Si Si Si O O O Si O O O Si O O Si O Si Si O O O O O O O O Si O O O Si Si O Si Si Hf O O Hf Hf O Hf O O O O O O Hf O Hf O Hf Hf O O Hf Hf O O O O Hf O O Hf O O O O Hf Hf Hf O Hf O O O O O Hf O O O O O Hf O Hf Hf O Hf O O O Hf O Hf O O O O O Hf O O O O O O O O O O O O O Ge O Ge O Ge O Ge O Ge Nb O O Ge O Nb", "tags": "1010001100100101101101001010101101011000111101100110110100011001010110001221222122211212222212121222111211211122111121211121212211112222212111211111111111111111111111111", "positions_angstrom": [[5.398, 8.128, 11.133], [5.356, 6.507, 5.71], [3.656, 1.49, 9.217], [4.18, 5.397, 5.548], [1.628, 4.806, 5.477], [1.114, 8.47, 7.644], [5.02, 4.849, 9.304], [3.352, 5.435, 12.946], [8.049, 5.33, 5.921], [6.78, 2.412, 8.374], [0.376, 3.713, 14.342], [6.089, 2.103, 5.857], [2.906, 4.525, 7.773], [2.559, 2.516, 15.236], [0.042, 10.028, 5.845], [8.07, 2.776, 14.098], [5.465, 9.562, 11.879], [6.75, 5.894, 5.116], [3.486, 5.435, 8.957], [3.178, 0.08, 9.918], [1.043, 8.726, 6.051], [5.559, 8.219, 9.536], [2.514, 9.02, 5.492], [9.442, 9.755, 8.178], [0.717, 1.934, 9.272], [4.476, 9.098, 7.396], [3.962, 7.42, 11.37], [7.927, 3.803, 6.43], [2.134, 9.672, 12.243], [8.487, 1.21, 6.626], [8.902, 3.816, 10.453], [2.282, 2.377, 9.1], [0.017, 8.71, 8.801], [3.717, 5.49, 15.611], [3.513, 2.834, 5.836], [1.844, 8.376, 13.184], [6.504, 2.887, 13.602], [0.571, 7.324, 5.391], [4.574, 1.642, 6.209], [4.758, 7.742, 8.23], [3.907, 1.804, 14.774], [9.987, 2.89, 9.68], [4.701, 2.259, 10.208], [4.035, 0.773, 13.493], [0.358, 5.767, 5.83], [1.501, 7.119, 12.177], [0.798, 0.942, 10.57], [5.62, 6.753, 7.292], [9.351, 6.058, 8.356], [2.612, 5.398, 10.338], [8.813, 5.088, 9.488], [4.083, 9.208, 5.815], [7.336, 3.396, 10.669], [2.817, 6.298, 11.664], [9.804, 0.37, 7.049], [9.675, 7.402, 9.162], [4.896, 7.964, 5.09], [0.142, 5.61, 7.451], [4.504, 1.344, 7.814], [8.731, 9.671, 15.819], [3.088, 7.769, 14.086], [0.369, 1.413, 7.753], [4.37, 0.25, 5.391], [3.835, 6.326, 14.222], [9.456, 5.36, 5.095], [0.928, 9.01, 10.081], [3.315, 7.041, 8.396], [1.81, 10.182, 10.741], [5.51, 0.151, 13.102], [8.207, 6.273, 7.242], [3.06, 4.377, 6.149], [7.349, 2.369, 6.838], [6.578, 7.543, 18.376], [10.058, 5.174, 23.986], [6.562, 7.981, 24.042], [8.468, 10.435, 19.942], [1.312, 9.132, 23.61], [10.06, 10.424, 23.987], [8.309, 3.881, 23.615], [4.209, 0.828, 16.036], [1.31, 7.662, 22.22], [1.309, 5.137, 22.028], [3.059, 5.174, 23.982], [1.74, 3.874, 17.933], [10.077, 1.125, 20.444], [3.06, 1.298, 22.512], [9.469, 4.162, 11.92], [8.312, 9.131, 23.615], [6.557, 2.731, 24.042], [6.559, 1.295, 22.517], [1.31, 3.882, 23.61], [8.308, 2.41, 22.228], [6.603, 3.802, 19.918], [3.061, 6.548, 22.512], [8.345, 4.785, 20.0], [4.818, 10.387, 22.029], [3.053, 1.109, 20.324], [3.061, 7.984, 24.037], [4.816, 5.138, 22.03], [4.81, 3.882, 23.612], [8.652, 5.48, 14.212], [5.002, 8.523, 19.14], [1.141, 0.059, 19.676], [8.311, 7.661, 22.226], [7.74, 7.852, 13.987], [9.658, 4.12, 16.7], [8.309, 5.134, 22.032], [3.112, 7.532, 18.678], [9.899, 7.618, 18.91], [0.785, 2.987, 16.219], [4.813, 7.662, 22.224], [10.058, 1.296, 22.515], [1.255, 6.623, 18.739], [10.067, 3.877, 19.802], [6.633, 4.776, 16.208], [6.469, 6.386, 20.269], [8.309, 10.385, 22.032], [8.496, 5.583, 16.338], [6.56, 5.172, 23.989], [0.35, 9.412, 17.831], [6.152, 9.922, 14.403], [2.69, 9.193, 19.599], [1.308, 10.387, 22.028], [3.134, 2.425, 18.586], [10.063, 7.983, 24.038], [4.67, 10.29, 19.988], [4.814, 9.132, 23.613], [1.308, 2.411, 22.221], [1.289, 4.845, 19.765], [3.133, 3.778, 20.092], [8.047, 8.644, 19.038], [9.892, 6.334, 20.435], [6.562, 6.545, 22.516], [4.811, 2.412, 22.223], [10.059, 6.546, 22.514], [6.561, 10.422, 23.991], [3.062, 10.424, 23.981], [4.593, 3.67, 17.814], [3.058, 2.734, 24.036], [6.203, 9.415, 16.962], [4.954, 4.882, 19.923], [3.265, 6.334, 20.299], [10.06, 2.733, 24.039], [10.207, 9.11, 20.176], [8.615, 0.841, 18.237], [10.143, 1.42, 15.926], [0.748, 8.79, 14.299], [5.411, 6.707, 14.139], [10.03, 7.125, 16.646], [8.283, 6.076, 18.376], [6.582, 7.085, 11.596], [6.348, 1.51, 12.713], [7.028, 1.495, 16.241], [1.59, 1.29, 18.119], [8.656, 0.812, 16.524], [4.85, 1.026, 18.416], [4.992, 4.921, 16.689], [4.859, 6.184, 18.036], [5.678, 0.592, 16.893], [6.464, 4.423, 12.988], [9.342, 3.907, 13.646], [2.333, 8.004, 16.736], [5.945, 3.33, 9.61], [0.667, 8.534, 16.221], [6.548, 0.525, 20.389], [5.179, 2.862, 14.597], [7.199, 8.853, 15.401], [7.186, 7.342, 16.415], [6.994, 6.301, 13.256]]}, "run_times": ["melt and quench of 2 cells with the learned potential PET-MAD, 64 runs (169 atoms): 3,325 to 6,371 s each on 4 vCPUs (AMD EPYC, Intel Xeon).", "r²SCAN relaxation, 128 runs (169 atoms): 109 to 1,990 s each on 16 vCPUs (AMD EPYC, Intel Xeon).", "HSE06 single point, 4 runs (169 atoms): 419 to 728 s each on 16 vCPUs (AMD EPYC, Intel Xeon)."]}